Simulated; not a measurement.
{"formula": "SrMoO3", "space_group": "P-1", "property": "lattice thermal conductivity", "of": {"temperature_K": 300}, "method": {"name": "harmonic phonons by finite displacements in r²SCAN+U", "program": "Our DFT code for the forces and phonopy 4.13 for the interpolation, with our own scripts for the force constants and sums", "known_error": "In our tests of r²SCAN, 11 of 136 crystals with a measured structure had an imaginary mode, and in 7 crystals whose lowest mode was at 20i to 73i cm⁻¹, VASP's lay within 9 cm⁻¹ of it."}, "notes": ["Wavevectors q are in the reciprocal axes of the conventional cell.", "The remaining notes are on the crystal's structure and ground state.", "The gap in r²SCAN+U may be too narrow, but a U on Mo or W can also open a gap in a crystal that is really a metal.", "r²SCAN+U can choose the wrong magnetic order, or give one to a crystal that really has none.", "With a U, an order of the d orbitals can distort a crystal far more than it really does."], "caution": "Some of these results are doubtful; see the notes after them.", "values": {"conductivity_W_per_m_K": null}, "structure": {"cell": {"a": 5.613, "b": 5.619, "c": 5.651, "alpha": 119.44, "beta": 91.23, "gamma": 118.53}, "sites": [["Sr", "2i", 0.2481, 0.4991, 0.7471], ["Mo", "1a", 0, 0, 0], ["Mo", "1f", 0.5, 0, 0.5], ["O", "2i", 0.2064, 0.9775, 0.271], ["O", "2i", 0.2263, 0.4911, 0.2843], ["O", "2i", 0.3131, 0.0542, 0.8034]], "relaxed_in": "r²SCAN+U (U = 2.7 eV on Mo)", "starting_structure": "a calculated one from the Alexandria database"}, "ground_state": {"method": "r²SCAN+U", "program": "our DFT code", "energy_above_hull_meV_per_atom": 0, "magnetic_order": "antiferromagnetic"}, "notes_on_the_results": {"notes": ["No conductivity was calculated, since the Boltzmann equation needs every phonon to be real.", "There are imaginary modes at 1 of the 8 wavevectors that were calculated. The lowest calculated mode is 37i cm⁻¹ at q = (1/2, 0, 1/2). It has 60% of its kinetic energy on O and 40% on Sr. O moves furthest. So the crystal would distort at 0 K, unless zero-point motion prevents it. Heat can make such a structure stable, which harmonic phonons can't show.", "Its d or f orbitals are ordered, and how its modes split depends on which of their states the search found.", "The remaining notes are on the crystal's structure and ground state.", "The crystal's relaxation began in space group C2/m with 10 atoms in the primitive cell, and didn't keep that symmetry."]}, "run_times": {"this_property": ["Our DFT code, r²SCAN+U single point, 151 runs (spin-polarised): from 16 s (20 atoms, 96 k-points) to 70 s (40 atoms, 48 k-points) on 16 vCPUs (AMD EPYC), summing to 1.9 h.", "Our DFT code, PBEsol+U single point, 4 runs (20 atoms, spin-polarised): from 5 s (24 k-points, light settings) to 12 s (36 k-points) on 4 vCPUs (AMD EPYC), summing to 34 s.", "Our DFT code, PBEsol+U search for the lowest filling of the orbitals, 2 runs (20 atoms, 12 k-points, spin-polarised, light settings): 4 to 29 s each on 4 vCPUs (AMD EPYC).", "Our DFT code, PBEsol+U relaxation, 2 runs (20 atoms, spin-polarised): 17 s (36 k-points, 12 steps) and 29 s (150 k-points, 2 steps) on 16 vCPUs (AMD EPYC).", "Our DFT code, PBEsol+U single point with band energies, 2 runs (20 atoms, 150 k-points, spin-polarised): 24 s (bands at 81 k-points) and 32 s (bands at 148 k-points) on 16 vCPUs (AMD EPYC).", "Our DFT code, PBEsol+U DFPT permittivity and Born charges with their ground state (20 atoms, 96 k-points, 384-point k-mesh for the field's response in a reduced basis, spin-polarised): 5.2 min on 32 vCPUs (AMD EPYC).", "phonopy, phonon spectrum and thermal properties from given force constants (10 atoms): 7 s on 4 vCPUs (Intel Xeon).", "phonopy, phonon density of states from given force constants (10 atoms): 4 s on 4 vCPUs (Intel Xeon).", "Together these used 33 vCPU-hours."]}}